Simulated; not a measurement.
{"formula": "Zr3FeSi3", "space_group": "C2/m", "property": "altermagnetism and spin splitting", "method": {"name": "r²SCAN", "program": "dft", "known_error": "Its classing of a given order agreed with a second analysis for all 137 antiferromagnets in our tests, so it is as sure as the calculated order and structure."}, "notes": ["In the calculated order, spins are opposed in half of the Fe–Fe pairs at 2.99 Å and in all at 3.86 Å. The real crystal's pattern can be another.", "The remaining notes are on the crystal's structure and ground state.", "r²SCAN puts the magnetic metals Cr, Fe and Co too low in energy beside many of their compounds, so one that has been made can seem unstable, most of all where that element is among its competing phases.", "r²SCAN can give a metal moments that are too large, or that the real one lacks, and can choose the wrong order."], "caution": "The crystal's structure or ground state is in some doubt; see the notes after the results.", "structure": {"cell": {"a": 9.967, "b": 3.855, "c": 12.983, "beta": 110.49}, "sites": [["Zr", "4i", 0.0244, 0, 0.3782], ["Zr", "4i", 0.1063, 0, 0.9204], ["Zr", "4i", 0.2461, 0, 0.2261], ["Fe", "4i", 0.2646, 0, 0.5915], ["Si", "4i", 0.3661, 0, 0.4521], ["Si", "4i", 0.3858, 0, 0.9251], ["Si", "4i", 0.4613, 0, 0.7649]], "relaxed_in": "r²SCAN", "starting_structure": "a calculated one from the Alexandria database"}, "values": {"is_altermagnet": false, "largest_spin_moment_within_a_sphere_μB": 1.88}, "ground_state": {"method": "r²SCAN", "program": "dft", "energy_above_hull_meV_per_atom": 9, "magnetic_order": "antiferromagnetic"}, "notes_on_the_results": {"notes": ["It isn't an altermagnet, since a translation takes one spin's atoms to the other's, which makes the two spins' bands the same at every k-point. None of the orders that were searched is one.", "The remaining notes are on the crystal's structure and ground state.", "In its magnetic order, a distortion shifts atoms by up to 0.03 Å, which is averaged out in the structure that is given."]}}